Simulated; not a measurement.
{"formula": "CaMgSiO4", "space_group": "Pnma", "property": "electronic permittivity and Born charges", "method": {"name": "HSE06 perturbation theory, with the ions held, on the structure from r²SCAN", "program": "dft", "known_error": "In our tests of HSE06 on 19 crystals without moments, the electronic permittivity was typically 2% from the measured one, and at worst 35% too low."}, "notes": ["The indices and the reflectance, at normal incidence, hold well below the gap and above the vibrations, and the polarisability is by Clausius and Mossotti's relation. A single permittivity is a mean over directions, and the single index and the reflectance follow from the mean electronic permittivity. The principal indices are listed lowest first, and the birefringence is their spread.", "Tensors have x along a and y in the plane of a and b, and a Born tensor is that of the atom at its site's listed position, with a row for each direction of the field. An element's sites are numbered in the structure's order.", "The structure's stability wasn't tested in HSE06.", "The remaining notes are on the crystal's structure and ground state.", "The gap in r²SCAN is typically 20 to 30% too narrow, by our tests."], "caution": "The crystal's structure or ground state is in some doubt; see the notes after the results.", "structure": {"cell": {"a": 11.091, "b": 6.366, "c": 4.815}, "sites": [["Ca", "4c", 0.2236, 0.25, 0.4777], ["Mg", "4a", 0, 0, 0], ["Si", "4c", 0.4194, 0.25, 0.911], ["O", "4c", 0.0518, 0.25, 0.7476], ["O", "4c", 0.4232, 0.25, 0.2469], ["O", "8d", 0.1469, 0.5448, 0.2723]], "relaxed_in": "r²SCAN", "starting_structure": "a measured one from the Crystallography Open Database"}, "values": {"electronic_permittivity": 2.67, "refractive_index": 1.63, "principal_refractive_indices": [1.632, 1.636, 1.636], "birefringence": 0.004, "reflectance_below_the_gap": 0.058, "electronic_polarisability_Å3_per_formula_unit": 7.26, "electronic_permittivity_tensor": [[2.66, 0, 0], [0, 2.67, 0], [0, 0, 2.68]], "born_charges_e": [{"site": "Ca", "mean": 2.37, "tensor": [[2.67, 0, 0.09], [0, 2.35, 0], [0.06, 0, 2.09]]}, {"site": "Mg", "mean": 2.02, "tensor": [[1.72, -0.29, 0.11], [-0.26, 2.09, -0.13], [0.03, -0.03, 2.25]]}, {"site": "Si", "mean": 2.84, "tensor": [[2.6, 0, 0.04], [0, 2.87, 0], [0.03, 0, 3.05]]}, {"site": "O1", "mean": -1.79, "tensor": [[-2.12, 0, -0.08], [0, -1.57, 0], [-0.06, 0, -1.7]]}, {"site": "O2", "mean": -1.79, "tensor": [[-1.45, 0, 0.01], [0, -1.52, 0], [-0.01, 0, -2.41]]}, {"site": "O3", "mean": -1.82, "tensor": [[-1.71, 0.27, 0.12], [0.27, -2.11, -0.03], [0.09, -0.01, -1.64]]}]}, "measured": ["Measured: refractive index 1.65 (monticellite, at 589 nm, single mean value for anisotropic crystal).", "Measured: refractive index 1.65 (monticellite, at 589 nm, single listed value).", "Measured: refractive index 1.649 (monticellite (olivine type), at 589 nm).", "Measured: size of the birefringence 0.017 (monticellite, at 589 nm)."], "ground_state": {"method": "r²SCAN", "program": "dft", "energy_above_hull_meV_per_atom": 0, "magnetic_order": "none"}, "notes_on_the_results": {"notes": ["The remaining notes are on the crystal's structure and ground state.", "Learned potentials relaxed some other structures of this formula and put them higher, and DFT didn't calculate them, so one may still be lower."]}, "run_times": {"this_property": ["HSE06 single point (28 atoms, 8 k-points): 14 s on 16 vCPUs (AMD EPYC).", "HSE06 DFPT permittivity and Born charges with their ground state (28 atoms, 8 k-points): 5.7 min on 16 vCPUs (AMD EPYC).", "Together these used 94 vCPU-minutes."]}}